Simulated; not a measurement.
{"series": "The ions of CuClX, in the gas", "what_changes": "the ligand X", "about": "These values are gathered from the members' own records, and the series may have further members that aren't given here. A pair of members is compared in the methods that have both. The methods disagree on it if two put it in opposite orders, each by more than any stated margin, and it's otherwise too close to tell if one is within that margin. Signs are counted likewise. A percentage is null where the mean size is within the margin. Agreement between methods doesn't show that they're right.", "quantities": [{"quantity": "the vertical ionisation energy, in eV", "methods_and_checks": ["Single points in PySCF, in a triple-zeta basis with diffuse functions (quadruple zeta for CCSD(T)), on ωB97X-D3(BJ) structures, with a shared spin–orbit shift and, unless the value is vertical, zero-point energy. A member may never have been made. The check that follows covers only the members that are marked as within it. On 24 measured vertical ionisation energies of transition metals' compounds (d⁰ and d¹⁰ halides and oxides, metallocenes and two carbonyls), ωB97M-V is off by a mean of 0.22 eV (2.3%), which passes the limit of 5% that was set beforehand, as do its trends."], "members": [{"member": "CuHCl (X = H)", "ωB97M-V": 10.87, "PBE0-D3(BJ)": 10.78, "r²SCAN-D4": 10.66, "B2GP-PLYP-D3(BJ)": 11.03, "CCSD(T)": 10.86}, {"member": "CuFCl (X = F)", "note": "It's within the check. In r²SCAN-D4, CuFCl⁺ at the neutral's structure slid away from the electronic state that it started in. In r²SCAN-D4, CuFCl slid away from the electronic state that it started in.", "ωB97M-V": 11.79, "PBE0-D3(BJ)": 11.65, "r²SCAN-D4": 11.28, "B2GP-PLYP-D3(BJ)": 11.87, "CCSD(T)": 11.86}, {"member": "CuCl2 (X = Cl)", "note": "It's within the check.", "ωB97M-V": 11.14, "PBE0-D3(BJ)": 11.01, "r²SCAN-D4": 10.62, "B2GP-PLYP-D3(BJ)": 10.41, "CCSD(T)": 11.08}, {"member": "CuClBr (X = Br)", "note": "It's within the check.", "ωB97M-V": 10.58, "PBE0-D3(BJ)": 10.55, "r²SCAN-D4": 10.23, "B2GP-PLYP-D3(BJ)": 9.82, "CCSD(T)": 10.59}, {"member": "CuCl(NH2) (X = NH2, amido)", "note": "In ωB97M-V, CuCl(NH2)⁺ at the neutral's structure is a mixture of spins (⟨S²⟩ is 0.89, against 0.00 for a pure singlet), and no energy is corrected for that. In B2GP-PLYP-D3(BJ), CuCl(NH2)⁺ at the neutral's structure slid away from the electronic state that it started in. Its own record has more doubts.", "ωB97M-V": 9.85, "PBE0-D3(BJ)": 9.77, "r²SCAN-D4": 9.71, "B2GP-PLYP-D3(BJ)": 9.92, "CCSD(T)": 9.92}, {"member": "CuCl(OH) (X = OH, hydroxo)", "ωB97M-V": 10.78, "PBE0-D3(BJ)": 10.67, "r²SCAN-D4": 10.43, "B2GP-PLYP-D3(BJ)": 10.17, "CCSD(T)": 10.81}], "agreement": {"margin": 0.05, "all methods": {"on_each_member's_sign": {"agree": 6, "disagree": 0}, "on_each_pair's_order": {"agree": 12, "disagree": 2, "too_close_to_tell": 1}}, "PBE0-D3(BJ) against ωB97M-V": {"on_each_member's_sign": {"agree": 6, "disagree": 0}, "on_each_pair's_order": {"agree": 15, "disagree": 0}, "mean_difference": -0.0967, "mean_absolute_difference_as_percent_of_the_mean_size": 0.9, "mean_absolute_difference_in_changes_between_members_as_percent_of_their_mean_size": 6.3}, "r²SCAN-D4 against ωB97M-V": {"on_each_member's_sign": {"agree": 6, "disagree": 0}, "on_each_pair's_order": {"agree": 14, "disagree": 0, "too_close_to_tell": 1}, "mean_difference": -0.347, "mean_absolute_difference_as_percent_of_the_mean_size": 3.2, "mean_absolute_difference_in_changes_between_members_as_percent_of_their_mean_size": 24.4}, "B2GP-PLYP-D3(BJ) against ωB97M-V": {"on_each_member's_sign": {"agree": 6, "disagree": 0}, "on_each_pair's_order": {"agree": 13, "disagree": 2}, "mean_difference": -0.298, "mean_absolute_difference_as_percent_of_the_mean_size": 3.7, "mean_absolute_difference_in_changes_between_members_as_percent_of_their_mean_size": 67.2}, "CCSD(T) against ωB97M-V": {"on_each_member's_sign": {"agree": 6, "disagree": 0}, "on_each_pair's_order": {"agree": 14, "disagree": 0, "too_close_to_tell": 1}, "mean_difference": 0.0183, "mean_absolute_difference_as_percent_of_the_mean_size": 0.4, "mean_absolute_difference_in_changes_between_members_as_percent_of_their_mean_size": 7.9}}}, {"quantity": "the adiabatic ionisation energy, in eV", "methods_and_checks": ["Single points in PySCF, in a triple-zeta basis with diffuse functions (quadruple zeta for CCSD(T)), on ωB97X-D3(BJ) structures, with a shared spin–orbit shift and, unless the value is vertical, zero-point energy. A member may never have been made. Each ion has the lowest form that any start reached. Other isomers weren't searched for, and may lie lower. The check that follows covers only the members that are marked as within it. On 23 measured adiabatic ionisation energies of transition metals' compounds (small oxides, carbonyls, Cp compounds and three monofluorides), ωB97M-V is off by a mean of 0.22 eV (2.9%), which passes the limit of 5% that was set beforehand, as do its trends."], "members": [{"member": "CuHCl (X = H)", "note": "CuHCl⁺ has 1 stretched or broken Cu–H bond (2.81 Å) and 1 new Cl–H contact at a bonding distance (1.29 Å). So this value isn't comparable with an intact ion's.", "ωB97M-V": 7.28, "PBE0-D3(BJ)": 7.4, "r²SCAN-D4": 7.78, "B2GP-PLYP-D3(BJ)": 6.74, "CCSD(T)": 7.21}, {"member": "CuFCl (X = F)", "note": "In r²SCAN-D4 the adiabatic ionisation energy is above the vertical one, by up to 0.27 eV in electronic energy, which a method's own lowest structures and states couldn't give. These are single points on ωB97X-D3(BJ)'s, so at least one of the two values is poor there. In r²SCAN-D4, CuFCl slid away from the electronic state that it started in. Its own record has more doubts.", "ωB97M-V": 11.64, "PBE0-D3(BJ)": 11.56, "r²SCAN-D4": 11.51, "B2GP-PLYP-D3(BJ)": 11.67, "CCSD(T)": 11.69}, {"member": "CuCl2 (X = Cl)", "note": "CuCl2⁺ has 1 new Cl–Cl contact at a bonding distance (2.01 Å). So this value isn't comparable with an intact ion's. In r²SCAN-D4 the adiabatic ionisation energy is above the vertical one, by up to 0.69 eV in electronic energy, which a method's own lowest structures and states couldn't give. These are single points on ωB97X-D3(BJ)'s, so at least one of the two values is poor there.", "ωB97M-V": 10.45, "PBE0-D3(BJ)": 10.71, "r²SCAN-D4": 11.31, "B2GP-PLYP-D3(BJ)": 9.93, "CCSD(T)": 10.46}, {"member": "CuClBr (X = Br)", "note": "CuClBr⁺ has 1 new Cl–Br contact at a bonding distance (2.16 Å). So this value isn't comparable with an intact ion's. In r²SCAN-D4 the adiabatic ionisation energy is above the vertical one, by up to 0.59 eV in electronic energy, which a method's own lowest structures and states couldn't give. These are single points on ωB97X-D3(BJ)'s, so at least one of the two values is poor there.", "ωB97M-V": 10.0, "PBE0-D3(BJ)": 10.28, "r²SCAN-D4": 10.9, "B2GP-PLYP-D3(BJ)": 9.41, "CCSD(T)": 10.02}, {"member": "CuCl(NH2) (X = NH2, amido)", "note": "CuCl(NH2)⁺ has 1 new Cl–N contact at a bonding distance (1.74 Å). So this value isn't comparable with an intact ion's. The double hybrid lies 0.69 eV outside the other functionals' range for this value. Either side may be wrong, as where one determinant describes a species badly.", "ωB97M-V": 9.04, "PBE0-D3(BJ)": 9.26, "r²SCAN-D4": 9.92, "B2GP-PLYP-D3(BJ)": 8.35, "CCSD(T)": 9.05}, {"member": "CuCl(OH) (X = OH, hydroxo)", "note": "The methods disagree on the spin of CuCl(OH)⁺: the singlet is lower in B2GP-PLYP-D3(BJ), by up to 1.00 eV. The relaxed CuCl(OH)⁺ is taken as the triplet in every method. ωB97M-V is 0.38 eV from CCSD(T) for this value, so the main value is unsure. Its own record has more doubts.", "ωB97M-V": 10.72, "PBE0-D3(BJ)": 10.6, "r²SCAN-D4": 10.38}]}, {"quantity": "the adiabatic electron affinity, in eV", "methods_and_checks": ["Single points in PySCF, in a triple-zeta basis with diffuse functions (quadruple zeta for CCSD(T)), on ωB97X-D3(BJ) structures, with a shared spin–orbit shift and, unless the value is vertical, zero-point energy. A member may never have been made. Each ion has the lowest form that any start reached. Other isomers weren't searched for, and may lie lower. The check that follows covers only the members that are marked as within it. On 36 measured adiabatic electron affinities of transition metals' compounds (mostly oxides and carbonyls, with only two halides), ωB97M-V is off by a mean of 0.20 eV (9.8%), which passes the limit of 12% that was set beforehand, as do its trends."], "members": [{"member": "CuHCl (X = H)", "note": "The double hybrid lies 0.63 eV outside the other functionals' range for this value. Either side may be wrong, as where one determinant describes a species badly.", "ωB97M-V": 3.42, "PBE0-D3(BJ)": 3.33, "r²SCAN-D4": 3.42, "B2GP-PLYP-D3(BJ)": 4.05, "CCSD(T)": 3.57}, {"member": "CuFCl (X = F)", "note": "In r²SCAN-D4, CuFCl slid away from the electronic state that it started in.", "ωB97M-V": 3.82, "PBE0-D3(BJ)": 3.68, "r²SCAN-D4": 3.56, "B2GP-PLYP-D3(BJ)": 4.38, "CCSD(T)": 3.93}, {"member": "CuCl2 (X = Cl)", "note": "It's within the check. The double hybrid lies 0.71 eV outside the other functionals' range for this value. Either side may be wrong, as where one determinant describes a species badly.", "ωB97M-V": 4.2, "PBE0-D3(BJ)": 3.97, "r²SCAN-D4": 3.77, "B2GP-PLYP-D3(BJ)": 4.92, "CCSD(T)": 4.38}, {"member": "CuClBr (X = Br)", "note": "It's within the check. The double hybrid lies 0.74 eV outside the other functionals' range for this value. Either side may be wrong, as where one determinant describes a species badly.", "ωB97M-V": 4.2, "PBE0-D3(BJ)": 3.94, "r²SCAN-D4": 3.72, "B2GP-PLYP-D3(BJ)": 4.94, "CCSD(T)": 4.39}, {"member": "CuCl(NH2) (X = NH2, amido)", "note": "The double hybrid lies 0.88 eV outside the other functionals' range for this value. Either side may be wrong, as where one determinant describes a species badly.", "ωB97M-V": 2.7, "PBE0-D3(BJ)": 2.49, "r²SCAN-D4": 2.31, "B2GP-PLYP-D3(BJ)": 3.58, "CCSD(T)": 2.87}, {"member": "CuCl(OH) (X = OH, hydroxo)", "note": "The double hybrid lies 0.76 eV outside the other functionals' range for this value. Either side may be wrong, as where one determinant describes a species badly.", "ωB97M-V": 3.33, "PBE0-D3(BJ)": 3.12, "r²SCAN-D4": 2.96, "B2GP-PLYP-D3(BJ)": 4.1, "CCSD(T)": 3.52}], "agreement": {"margin": 0.05, "all methods": {"on_each_member's_sign": {"agree": 6, "disagree": 0}, "on_each_pair's_order": {"agree": 13, "disagree": 0, "too_close_to_tell": 2}}, "PBE0-D3(BJ) against ωB97M-V": {"on_each_member's_sign": {"agree": 6, "disagree": 0}, "on_each_pair's_order": {"agree": 14, "disagree": 0, "too_close_to_tell": 1}, "mean_difference": -0.19, "mean_absolute_difference_as_percent_of_the_mean_size": 5.3, "mean_absolute_difference_in_changes_between_members_as_percent_of_their_mean_size": 10.7}, "r²SCAN-D4 against ωB97M-V": {"on_each_member's_sign": {"agree": 6, "disagree": 0}, "on_each_pair's_order": {"agree": 14, "disagree": 0, "too_close_to_tell": 1}, "mean_difference": -0.322, "mean_absolute_difference_as_percent_of_the_mean_size": 8.9, "mean_absolute_difference_in_changes_between_members_as_percent_of_their_mean_size": 27.9}, "B2GP-PLYP-D3(BJ) against ωB97M-V": {"on_each_member's_sign": {"agree": 6, "disagree": 0}, "on_each_pair's_order": {"agree": 13, "disagree": 0, "too_close_to_tell": 2}, "mean_difference": 0.717, "mean_absolute_difference_as_percent_of_the_mean_size": 19.8, "mean_absolute_difference_in_changes_between_members_as_percent_of_their_mean_size": 19.4}, "CCSD(T) against ωB97M-V": {"on_each_member's_sign": {"agree": 6, "disagree": 0}, "on_each_pair's_order": {"agree": 13, "disagree": 0, "too_close_to_tell": 2}, "mean_difference": 0.165, "mean_absolute_difference_as_percent_of_the_mean_size": 4.6, "mean_absolute_difference_in_changes_between_members_as_percent_of_their_mean_size": 5.0}}}, {"quantity": "the peak of the total cross section for ionisation by electrons, in Å²", "methods_and_checks": ["The binary-encounter-Bethe (BEB) model, on PySCF's Hartree–Fock orbitals with its threshold moved to DFT's ionisation energy, or on G₀W₀'s levels from ωB97X-D3(BJ). Both have core potentials beyond Ne. On 1 measured peak cross section of a transition metal's compound, BEB on Hartree–Fock's levels is off by 0.30 Å² (2.0%), but that is too few to judge."], "members": [{"member": "CuHCl (X = H)", "BEB on Hartree–Fock's levels": 6.94, "BEB on G₀W₀'s levels": 7.22}, {"member": "CuFCl (X = F)", "note": "In r²SCAN-D4, CuFCl slid away from the electronic state that it started in.", "BEB on Hartree–Fock's levels": 6.74, "BEB on G₀W₀'s levels": 7.4}, {"member": "CuCl2 (X = Cl)", "BEB on Hartree–Fock's levels": 8.77, "BEB on G₀W₀'s levels": 9.46}, {"member": "CuClBr (X = Br)", "BEB on Hartree–Fock's levels": 9.57, "BEB on G₀W₀'s levels": 10.1}, {"member": "CuCl(NH2) (X = NH2, amido)", "BEB on Hartree–Fock's levels": 8.63, "BEB on G₀W₀'s levels": 9.26}, {"member": "CuCl(OH) (X = OH, hydroxo)", "BEB on Hartree–Fock's levels": 7.54, "BEB on G₀W₀'s levels": 8.29}], "agreement": {"BEB on G₀W₀'s levels against BEB on Hartree–Fock's levels": {"on_each_member's_sign": {"agree": 6, "disagree": 0}, "on_each_pair's_order": {"agree": 14, "disagree": 1}, "mean_difference": 0.59, "mean_absolute_difference_as_percent_of_the_mean_size": 7.3, "mean_absolute_difference_in_changes_between_members_as_percent_of_their_mean_size": 13.8}}}, {"quantity": "the mean static electronic polarisability, in Å³", "methods_and_checks": ["ωB97M-V without its VV10 term, in PySCF, with all electrons in x2c-TZVPPall and diffuse functions. The polarisability is the electronic part alone, from the dipole in small static fields. The check that follows covers only the members that are marked as within it. On 16 measured polarisabilities (of hydrides, halides, three metallocenes and OsO4), ωB97M-V is off by a mean of 0.31 Å³ (3.6%), which passes the limit of 6% that was set beforehand, as do its trends."], "members": [{"member": "CuHCl (X = H)", "ωB97M-V": 6.58}, {"member": "CuFCl (X = F)", "note": "In r²SCAN-D4, CuFCl slid away from the electronic state that it started in.", "ωB97M-V": 5.89}, {"member": "CuCl2 (X = Cl)", "ωB97M-V": 10.2}, {"member": "CuClBr (X = Br)", "ωB97M-V": 12.5}, {"member": "CuCl(NH2) (X = NH2, amido)", "ωB97M-V": 9.51}, {"member": "CuCl(OH) (X = OH, hydroxo)", "ωB97M-V": 8.08}]}]}